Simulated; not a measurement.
{"formula": "CsKPbF6", "space_group": "P312", "property": "band gap", "method": {"name": "HSE06, without phonons or spin–orbit coupling, but for the values that name the coupling", "program": "dft"}, "notes": ["HSE06's band edges were sought on its k-mesh, at points where the ground state's bands lie at or near their edges, and where its own levels pointed to a narrower gap. So a place that symmetry doesn't fix is usually taken from those bands, and is only rough.", "The change that spin–orbit coupling makes to the gap is from HSE06 made self-consistent with it.", "Coordinates of k are in the reciprocal axes of the conventional cell."], "structure": {"cell": {"a": 6.496, "c": 5.844}, "sites": [["Cs", "1a", 0, 0, 0], ["K", "1d", "1/3", "2/3", 0.5], ["Pb", "1f", "2/3", "1/3", 0.5], ["F", "6l", 0.4058, 0.0627, 0.6984]], "relaxed_in": "r²SCAN", "starting_structure": "a calculated one from the Alexandria database"}, "values": {"band_gap_eV": 5.85, "gap_type": "indirect, but nearly direct", "valence_top_at": "near k = (0, 0, 0.1)", "conduction_bottom_at": "Γ", "least_direct_gap_eV": 5.87, "least_direct_gap_at": "near k = (0, 0, 0.05)", "band_gap_with_spin_orbit_eV": 5.82, "least_direct_gap_with_spin_orbit_eV": 5.84}, "ground_state": {"method": "r²SCAN", "program": "dft", "energy_above_hull_meV_per_atom": 34, "band_gap_eV": 4.63, "band_gap_with_spin_orbit_eV": 4.61, "magnetic_order": "none"}, "notes_on_the_results": {"notes": ["At their nearest, the two edges' k-points lie 0.10 Å⁻¹ apart."], "on_the_method": {"known_error": "In our tests on ten ionic halides to which it gave 4 to 6 eV, HSE06 was 1.1 to 2.6 eV narrower than the measured band gap."}}, "run_times": {"this_property": ["HSE06 single point with band energies, 2 runs (9 atoms): 12 s (3×3×3 k-mesh, bands at 2 k-points) and 22 s (36 k-points, bands at 5 k-points) on 16 vCPUs.", "HSE06+SOC single point with band energies (9 atoms, 3×3×3 k-mesh, bands at 2 k-points): 2.5 min on 16 vCPUs (Intel Xeon).", "Together these used 49 vCPU-minutes."]}}